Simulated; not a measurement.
{"material": "In₀.₂₅Ga₀.₇₅P₀.₉₃₇₅Sb₀.₀₆₂₅/Ge on GaAs(110)", "family": "junctions between semiconductors of different families", "design": {"substrate": "GaAs", "face": "110", "first": "In0.25Ga0.75P0.9375Sb0.0625", "second": "Ge"}, "junction": "In₀.₂₅Ga₀.₇₅P₀.₉₃₇₅Sb₀.₀₆₂₅/Ge on GaAs(110)", "substrate": "GaAs", "face": "110", "method": "VASP. Each layer is strained to the substrate's lattice and relaxed in r²SCAN+rVV10. Its band edges are HSE06's, plus the shift that spin–orbit coupling gives the valence edge in r²SCAN. A superlattice of the two, relaxed in r²SCAN, lines them up. An alloy's conduction edge is the centre of its lowest unfolded valley. Its valence edge comes from the centre of its cell's three top levels, split again by the standard three-band formula, with its parents' calculated splitting under this strain and the cell's own strength of spin–orbit coupling.", "check_against_measurements": {"summary": "Against 14 measured junctions between families, the barrier for holes missed by 0.38 eV on average and by up to 0.75. Ten have germanium or its tin alloy as one side, six of them from one laboratory, and all ten steps came out too large in size. Only two join a III–V to a II–VI, and both came out about 0.2 eV too small. The other two, with silicon and copper chloride, came out 0.6 eV too small, and silicon-rich layers were left out of these rules after that was seen. Ten were measured on (001), where the offset depends on the interface's make-up, and all were calculated on (110). Barriers for electrons missed by 0.34 on average, their changes were no better than predicting none, and the gaps weren't scored.", "properties": {"barrier for holes": {"bar": "missed, with values 0.38 eV off on average against a bar of 0.34, though its error in a change is 0.17 where predicting no change has 0.49", "least_change_taken_as_resolved": "0.65 eV"}}, "failed": {"barrier for electrons": "an error in a change of 0.34 eV, against a bar of 0.17 and 0.33 for predicting no change"}}, "limits": "The atoms are at rest and the interfaces abrupt. Each layer is taken as coherent and uniform, whether or not it could be grown so. This method's gaps are mostly too small, by up to about 0.3 eV in cubic III–V compounds, 0.5 in cubic II–VI ones and 0.9 in ZnO, so it can close a narrow gap that is really open. Real interfaces between families mix and dope each other, which is left out. Against the centre of the top levels in cells of 256 atoms, in r²SCAN without spin–orbit coupling, an alloy's valence edge was mostly within 0.04 eV, but up to 0.12 too low in alloys of very unlike anions, whose highest, partly localised level lay up to 0.18 above it. The small cell also mixes the valleys, so the conduction edge can lie 0.3 eV above the cell's lowest level, and is then uncertain by about 0.1.", "definition": "A barrier is the step in energy that a carrier meets in passing from the first layer into the second, as the mean of the superlattice's two interfaces. For electrons it is the second layer's conduction edge less the first's, and for holes the first layer's valence edge less the second's.", "barriers_eV": {"HSE06": {"electrons": -0.249, "holes": -0.731}, "HSE06 with spin–orbit coupling": {"electrons": -0.249, "holes": -0.784}}, "alignment_as_calculated": "of type I, with both carriers in the second layer, though its smaller barrier is near enough to zero for the method's error to change the type", "first_layer": {"material": "In0.25Ga0.75P0.9375Sb0.0625", "cell": "one special quasirandom structure of 32 atoms", "unstrained_a_by_Vegards_law_A": 5.589, "mean_strain_in_plane_percent": 1.11, "strain_along_growth_axis_percent": -0.62, "mean_tensile_stress_in_plane_GPa": 1.9, "mean_bond_lengths_A": {"Ga–P": 2.39, "Ga–Sb": 2.571, "In–P": 2.529, "In–Sb": 2.704}, "band_gap_eV": {"HSE06": 1.787, "HSE06 with spin–orbit coupling": 1.744}, "HSE06_valleys_above_conduction_edge_eV": {"Γ": [0.0], "L": [0.14, 0.1, 0.28, 0.26], "X": [0.26, 0.26, 0.19], "Δ": [0.24, 0.24, 0.2]}, "splitting_of_top_two_valence_bands_from_its_parents_under_this_strain_eV": 0.09, "small_cells_own_highest_level_above_the_valence_edge_eV": 0.082, "structure_before_relaxing": {"cell_A": [[7.992, 0.0, 0.0], [0.0, 11.302, 0.0], [0.0, 0.0, 7.852]], "symbols": ["In", "P", "Ga", "P", "Ga", "Sb", "Ga", "P", "In", "P", "In", "P", "Ga", "P", "Ga", "P", "In", "P", "Ga", "P", "Ga", "P", "Ga", "P", "Ga", "P", "Ga", "P", "Ga", "P", "Ga", "P"], "positions_A": [[0.0, 0.0, 0.981], [0.0, 1.413, 2.944], [1.998, 2.826, 2.944], [1.998, 4.238, 0.981], [0.0, 0.0, 4.907], [0.0, 1.413, 6.87], [1.998, 2.826, 6.87], [1.998, 4.238, 4.907], [0.0, 5.651, 0.981], [0.0, 7.064, 2.944], [1.998, 8.476, 2.944], [1.998, 9.889, 0.981], [0.0, 5.651, 4.907], [0.0, 7.064, 6.87], [1.998, 8.476, 6.87], [1.998, 9.889, 4.907], [3.996, 0.0, 0.981], [3.996, 1.413, 2.944], [5.994, 2.826, 2.944], [5.994, 4.238, 0.981], [3.996, 0.0, 4.907], [3.996, 1.413, 6.87], [5.994, 2.826, 6.87], [5.994, 4.238, 4.907], [3.996, 5.651, 0.981], [3.996, 7.064, 2.944], [5.994, 8.476, 2.944], [5.994, 9.889, 0.981], [3.996, 5.651, 4.907], [3.996, 7.064, 6.87], [5.994, 8.476, 6.87], [5.994, 9.889, 4.907]]}, "structure_after_relaxing": {"cell_A": [[7.992, 0.0, 0.0], [0.0, 11.302, 0.0], [0.0, 0.0, 7.855]], "symbols": ["In", "P", "Ga", "P", "Ga", "Sb", "Ga", "P", "In", "P", "In", "P", "Ga", "P", "Ga", "P", "In", "P", "Ga", "P", "Ga", "P", "Ga", "P", "Ga", "P", "Ga", "P", "Ga", "P", "Ga", "P"], "positions_A": [[-0.021, -0.121, 1.106], [0.003, 1.5, 3.041], [2.023, 2.849, 2.997], [2.117, 4.208, 1.006], [-0.017, -0.071, 4.824], [-0.01, 1.532, 6.821], [2.145, 2.961, 6.833], [2.019, 4.327, 4.891], [-0.014, 5.619, 0.954], [-0.101, 7.042, 3.045], [2.031, 8.402, 2.993], [2.032, 9.763, 0.894], [-0.017, 5.636, 4.923], [0.004, 7.128, 6.76], [2.015, 8.448, 6.804], [2.028, 9.975, 4.968], [4.018, 0.016, 0.965], [3.999, 1.483, 3.043], [5.976, 2.844, 2.999], [5.877, 4.182, 0.996], [4.007, 0.033, 4.912], [4.006, 1.508, 6.767], [5.847, 2.955, 6.835], [5.973, 4.301, 4.907], [4.015, 5.648, 0.987], [4.089, 6.961, 2.958], [5.95, 8.404, 2.997], [5.96, 9.675, 1.0], [4.013, 5.651, 4.903], [3.997, 7.043, 6.849], [5.98, 8.438, 6.817], [5.958, 9.888, 4.884]]}}, "second_layer": {"material": "Ge", "cell": "four atoms", "unstrained_a_by_Vegards_law_A": 5.65, "mean_strain_in_plane_percent": 0.02, "strain_along_growth_axis_percent": 0.04, "mean_tensile_stress_in_plane_GPa": -0.0, "mean_bond_lengths_A": {"Ge–Ge": 2.447}, "band_gap_eV": {"HSE06": 0.806, "HSE06 with spin–orbit coupling": 0.711}, "HSE06_valleys_above_conduction_edge_eV": {"L": [0.0, 0.0, -0.0, -0.0], "Γ": [0.08], "Δ": [0.24, 0.24, 0.24], "X": [0.44, 0.44, 0.44]}, "r2SCAN_splitting_of_top_two_valence_bands_eV": 0.002, "structure_before_relaxing": {"cell_A": [[3.996, 0.0, 0.0], [0.0, 5.651, 0.0], [0.0, 0.0, 3.995]], "symbols": ["Ge", "Ge", "Ge", "Ge"], "positions_A": [[0.0, 0.0, 0.999], [0.0, 1.413, 2.996], [1.998, 2.826, 2.996], [1.998, 4.238, 0.999]]}, "structure_after_relaxing": {"cell_A": [[3.996, 0.0, 0.0], [0.0, 5.651, 0.0], [0.0, 0.0, 3.997]], "symbols": ["Ge", "Ge", "Ge", "Ge"], "positions_A": [[0.0, 0.0, 0.999], [-0.0, 1.413, 2.998], [1.998, 2.826, 2.998], [1.998, 4.238, 0.999]]}}, "superlattice_before_relaxing": {"cell_A": [[7.992, 0.0, 0.0], [0.0, 11.302, 0.0], [0.0, 0.0, 31.697]], "symbols": ["In", "P", "Ga", "P", "Ga", "Sb", "Ga", "P", "In", "P", "In", "P", "Ga", "P", "Ga", "P", "In", "P", "Ga", "P", "Ga", "P", "Ga", "P", "Ga", "P", "Ga", "P", "Ga", "P", "Ga", "P", "In", "P", "Ga", "P", "Ga", "Sb", "Ga", "P", "In", "P", "In", "P", "Ga", "P", "Ga", "P", "In", "P", "Ga", "P", "Ga", "P", "Ga", "P", "Ga", "P", "Ga", "P", "Ga", "P", "Ga", "P", "Ge", "Ge", "Ge", "Ge", "Ge", "Ge", "Ge", "Ge", "Ge", "Ge", "Ge", "Ge", "Ge", "Ge", "Ge", "Ge", "Ge", "Ge", "Ge", "Ge", "Ge", "Ge", "Ge", "Ge", "Ge", "Ge", "Ge", "Ge", "Ge", "Ge", "Ge", "Ge", "Ge", "Ge", "Ge", "Ge", "Ge", "Ge", "Ge", "Ge", "Ge", "Ge", "Ge", "Ge", "Ge", "Ge", "Ge", "Ge", "Ge", "Ge", "Ge", "Ge", "Ge", "Ge", "Ge", "Ge", "Ge", "Ge", "Ge", "Ge", "Ge", "Ge", "Ge", "Ge"], "positions_A": [[7.971, 11.181, 1.106], [0.003, 1.5, 3.041], [2.023, 2.849, 2.997], [2.117, 4.208, 1.006], [7.975, 11.231, 4.824], [7.982, 1.532, 6.821], [2.145, 2.961, 6.833], [2.019, 4.327, 4.891], [7.978, 5.619, 0.954], [7.89, 7.042, 3.045], [2.031, 8.402, 2.993], [2.032, 9.763, 0.894], [7.974, 5.636, 4.923], [0.004, 7.128, 6.76], [2.015, 8.448, 6.804], [2.028, 9.975, 4.968], [4.018, 0.016, 0.965], [3.999, 1.483, 3.043], [5.976, 2.844, 2.999], [5.877, 4.182, 0.996], [4.007, 0.033, 4.912], [4.006, 1.508, 6.767], [5.847, 2.955, 6.835], [5.973, 4.301, 4.907], [4.015, 5.648, 0.987], [4.089, 6.961, 2.958], [5.95, 8.404, 2.997], [5.96, 9.675, 1.0], [4.013, 5.651, 4.903], [3.997, 7.043, 6.849], [5.98, 8.438, 6.817], [5.958, 9.888, 4.884], [7.971, 11.181, 8.961], [0.003, 1.5, 10.896], [2.023, 2.849, 10.852], [2.117, 4.208, 8.861], [7.975, 11.231, 12.679], [7.982, 1.532, 14.676], [2.145, 2.961, 14.688], [2.019, 4.327, 12.746], [7.978, 5.619, 8.809], [7.89, 7.042, 10.9], [2.031, 8.402, 10.848], [2.032, 9.763, 8.749], [7.974, 5.636, 12.778], [0.004, 7.128, 14.615], [2.015, 8.448, 14.659], [2.028, 9.975, 12.823], [4.018, 0.016, 8.82], [3.999, 1.483, 10.898], [5.976, 2.844, 10.854], [5.877, 4.182, 8.851], [4.007, 0.033, 12.767], [4.006, 1.508, 14.622], [5.847, 2.955, 14.69], [5.973, 4.301, 12.762], [4.015, 5.648, 8.842], [4.089, 6.961, 10.813], [5.95, 8.404, 10.852], [5.96, 9.675, 8.855], [4.013, 5.651, 12.758], [3.997, 7.043, 14.704], [5.98, 8.438, 14.672], [5.958, 9.888, 12.739], [0.0, 0.0, 16.709], [0.0, 1.413, 18.708], [1.998, 2.826, 18.708], [1.998, 4.238, 16.709], [0.0, 0.0, 20.706], [0.0, 1.413, 22.704], [1.998, 2.826, 22.704], [1.998, 4.238, 20.706], [0.0, 0.0, 24.703], [0.0, 1.413, 26.701], [1.998, 2.826, 26.701], [1.998, 4.238, 24.703], [0.0, 0.0, 28.7], [0.0, 1.413, 30.698], [1.998, 2.826, 30.698], [1.998, 4.238, 28.7], [0.0, 5.651, 16.709], [0.0, 7.064, 18.708], [1.998, 8.477, 18.708], [1.998, 9.889, 16.709], [0.0, 5.651, 20.706], [0.0, 7.064, 22.704], [1.998, 8.477, 22.704], [1.998, 9.889, 20.706], [0.0, 5.651, 24.703], [0.0, 7.064, 26.701], [1.998, 8.477, 26.701], [1.998, 9.889, 24.703], [0.0, 5.651, 28.7], [0.0, 7.064, 30.698], [1.998, 8.477, 30.698], [1.998, 9.889, 28.7], [3.996, 0.0, 16.709], [3.996, 1.413, 18.708], [5.994, 2.826, 18.708], [5.994, 4.238, 16.709], [3.996, 0.0, 20.706], [3.996, 1.413, 22.704], [5.994, 2.826, 22.704], [5.994, 4.238, 20.706], [3.996, 0.0, 24.703], [3.996, 1.413, 26.701], [5.994, 2.826, 26.701], [5.994, 4.238, 24.703], [3.996, 0.0, 28.7], [3.996, 1.413, 30.698], [5.994, 2.826, 30.698], [5.994, 4.238, 28.7], [3.996, 5.651, 16.709], [3.996, 7.064, 18.708], [5.994, 8.477, 18.708], [5.994, 9.889, 16.709], [3.996, 5.651, 20.706], [3.996, 7.064, 22.704], [5.994, 8.477, 22.704], [5.994, 9.889, 20.706], [3.996, 5.651, 24.703], [3.996, 7.064, 26.701], [5.994, 8.477, 26.701], [5.994, 9.889, 24.703], [3.996, 5.651, 28.7], [3.996, 7.064, 30.698], [5.994, 8.477, 30.698], [5.994, 9.889, 28.7]]}, "superlattice_after_relaxing": {"cell_A": [[7.992, 0.0, 0.0], [0.0, 11.302, 0.0], [0.0, 0.0, 31.697]], "symbols": ["In", "P", "Ga", "P", "Ga", "Sb", "Ga", "P", "In", "P", "In", "P", "Ga", "P", "Ga", "P", "In", "P", "Ga", "P", "Ga", "P", "Ga", "P", "Ga", "P", "Ga", "P", "Ga", "P", "Ga", "P", "In", "P", "Ga", "P", "Ga", "Sb", "Ga", "P", "In", "P", "In", "P", "Ga", "P", "Ga", "P", "In", "P", "Ga", "P", "Ga", "P", "Ga", "P", "Ga", "P", "Ga", "P", "Ga", "P", "Ga", "P", "Ge", "Ge", "Ge", "Ge", "Ge", "Ge", "Ge", "Ge", "Ge", "Ge", "Ge", "Ge", "Ge", "Ge", "Ge", "Ge", "Ge", "Ge", "Ge", "Ge", "Ge", "Ge", "Ge", "Ge", "Ge", "Ge", "Ge", "Ge", "Ge", "Ge", "Ge", "Ge", "Ge", "Ge", "Ge", "Ge", "Ge", "Ge", "Ge", "Ge", "Ge", "Ge", "Ge", "Ge", "Ge", "Ge", "Ge", "Ge", "Ge", "Ge", "Ge", "Ge", "Ge", "Ge", "Ge", "Ge", "Ge", "Ge", "Ge", "Ge", "Ge", "Ge", "Ge", "Ge"], "positions_A": [[7.964, 11.248, 0.961], [0.003, 1.376, 3.05], [2.016, 2.713, 3.046], [2.088, 4.08, 1.069], [7.978, 11.1, 4.823], [7.982, 1.415, 6.821], [2.146, 2.848, 6.845], [2.022, 4.222, 4.913], [7.978, 5.534, 0.999], [7.893, 6.928, 3.103], [2.022, 8.293, 2.982], [1.998, 9.745, 0.921], [7.975, 5.525, 4.974], [0.003, 7.017, 6.809], [2.013, 8.338, 6.823], [2.032, 9.85, 4.976], [4.026, -0.053, 0.999], [3.997, 1.365, 3.109], [5.981, 2.707, 3.041], [5.91, 4.047, 1.04], [4.007, -0.087, 4.962], [4.005, 1.392, 6.813], [5.845, 2.842, 6.846], [5.969, 4.197, 4.924], [4.018, 5.5, 1.016], [4.089, 6.846, 2.974], [5.964, 8.288, 3.019], [5.996, 9.651, 1.068], [4.011, 5.556, 4.93], [3.997, 6.939, 6.877], [5.982, 8.328, 6.836], [5.956, 9.77, 4.904], [7.97, 11.087, 8.987], [-0.0, 1.408, 10.932], [2.021, 2.749, 10.846], [2.116, 4.099, 8.863], [7.968, 11.119, 12.703], [7.98, 1.409, 14.73], [2.138, 2.873, 14.676], [2.017, 4.212, 12.729], [7.977, 5.51, 8.856], [7.888, 6.931, 10.955], [2.028, 8.292, 10.858], [2.027, 9.66, 8.765], [7.968, 5.516, 12.834], [-0.003, 7.038, 14.678], [1.993, 8.424, 14.711], [2.016, 9.875, 12.82], [4.016, -0.093, 8.871], [3.994, 1.382, 10.948], [5.97, 2.742, 10.854], [5.876, 4.073, 8.856], [4.005, -0.082, 12.815], [3.997, 1.386, 14.7], [5.843, 2.87, 14.714], [5.968, 4.175, 12.76], [4.013, 5.537, 8.856], [4.088, 6.851, 10.827], [5.95, 8.295, 10.843], [5.963, 9.574, 8.861], [4.012, 5.54, 12.772], [3.993, 7.047, 14.657], [5.993, 8.423, 14.669], [5.961, 9.788, 12.7], [0.0, -0.051, 16.853], [-0.001, 1.528, 18.712], [1.998, 2.957, 18.658], [2.028, 4.338, 16.625], [-0.001, 0.132, 20.714], [0.0, 1.531, 22.706], [1.999, 2.939, 22.699], [1.993, 4.336, 20.685], [0.002, 0.104, 24.68], [0.002, 1.507, 26.671], [1.997, 2.929, 26.714], [2.0, 4.35, 24.706], [0.005, 0.114, 28.671], [-0.006, 1.537, 30.64], [2.019, 2.911, 30.7], [2.002, 4.369, 28.713], [-0.0, 5.736, 16.653], [0.0, 7.183, 18.651], [2.009, 8.59, 18.723], [2.02, 9.894, 16.674], [-0.0, 5.758, 20.649], [0.002, 7.172, 22.652], [2.001, 8.586, 22.689], [1.993, 10.013, 20.703], [0.002, 5.764, 24.654], [0.004, 7.183, 26.642], [2.0, 8.596, 26.689], [2.003, 10.0, 24.687], [0.006, 5.781, 28.633], [0.005, 7.13, 30.649], [2.026, 8.495, 30.65], [2.01, 9.997, 28.7], [3.993, 0.071, 16.672], [3.996, 1.536, 18.647], [5.992, 2.958, 18.663], [5.958, 4.349, 16.64], [3.997, 0.119, 20.655], [3.998, 1.527, 22.658], [5.995, 2.94, 22.698], [5.999, 4.336, 20.688], [3.999, 0.112, 24.651], [4.0, 1.521, 26.645], [6.001, 2.931, 26.706], [5.996, 4.35, 24.702], [3.998, 0.116, 28.635], [4.007, 1.498, 30.626], [5.979, 2.916, 30.662], [5.996, 4.382, 28.693], [3.991, 5.798, 16.686], [3.993, 7.186, 18.705], [5.981, 8.59, 18.702], [5.97, 9.899, 16.643], [3.997, 5.738, 20.677], [3.997, 7.166, 22.673], [5.993, 8.586, 22.692], [5.999, 10.01, 20.695], [3.999, 5.766, 24.687], [3.997, 7.187, 26.681], [5.998, 8.595, 26.717], [5.994, 9.996, 24.7], [3.997, 5.777, 28.674], [3.999, 7.033, 30.763], [5.973, 8.493, 30.712], [5.988, 10.0, 28.741]]}, "run_times": ["r²SCAN+rVV10 relaxation of a strained layer in VASP, 2 runs (4 to 32 atoms): 121 to 2,212 s each on 16 vCPUs (AMD EPYC).", "r²SCAN and HSE06 levels of a strained layer in VASP, 2 runs (4 to 32 atoms): 413 to 2,197 s each on 16 vCPUs (AMD EPYC).", "r²SCAN levels of a strained layer, without and with spin–orbit coupling, in VASP, 2 runs (4 to 32 atoms): 45 to 765 s each on 16 vCPUs (AMD EPYC).", "r²SCAN relaxation of the superlattice in VASP (128 atoms): 2,542 s on 60 vCPUs (AMD EPYC)."]}